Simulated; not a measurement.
{"formula": "SrSn3Te4", "space_group": "Cmmm", "property": "refractive index and optical absorption", "method": {"name": "r²SCAN+rVV10 by independent particles, moved to HSE06's gap, without excitons, local fields, phonons or spin–orbit coupling", "program": "dft", "known_error": "In our test on PbTe, whose gap spin–orbit coupling nearly closes, this method falsely made it a solar cell of 28% efficiency."}, "notes": ["Coordinates of k are in the reciprocal axes of the conventional cell.", "The remaining notes are on the crystal's structure and ground state.", "The ground state's two gaps alone don't show whether spin–orbit coupling has inverted the bands.", "With spin–orbit coupling a gap in r²SCAN+rVV10 is usually too narrow, unless the bands are inverted, so it needn't be nearer the real one than the gap without."], "caution": "Some of these results are doubtful; see the notes after them.", "structure": {"cell": {"a": 9.126, "b": 12.884, "c": 4.541}, "sites": [["Sr", "2a", 0, 0, 0], ["Sn", "2b", 0.5, 0, 0], ["Sn", "4f", 0.25, 0.25, 0.5], ["Te", "4h", 0.2579, 0, 0.5], ["Te", "4i", 0, 0.2541, 0]], "relaxed_in": "r²SCAN+rVV10", "starting_structure": "a calculated one from the Alexandria database"}, "values": {"refractive_index_at_long_wavelengths": 4.7, "electronic_permittivity": 22.1, "refractive_index_at_589_nm": 4.83, "refractive_index_at_589_nm_by_polarisation": {"along a": 4.99, "along b": 4.25, "along c": 5.22}, "birefringence_at_long_wavelengths": 0.208, "birefringence_at_589_nm": 0.978, "abbe_number": null, "onset_of_direct_absorption_at_1_per_μm_eV": 0.68, "onset_above_band_gap_eV": 0.19, "onset_of_direct_absorption_at_10_per_μm_eV": 1.21, "direct_absorption_at_589_nm_per_μm": 68, "efficiency_of_an_ideal_solar_cell_0.5_μm_thick_by_direct_absorption_percent": 13.3}, "ground_state": {"method": "r²SCAN+rVV10", "program": "dft", "energy_above_hull_meV_per_atom": 42, "magnetic_order": "none"}, "notes_on_the_results": {"notes": ["Spin–orbit coupling takes much of HSE06's gap, so this spectrum, which lacks it, may be far from the real one.", "Every transition is moved up by 0.16 eV, which makes the least direct gap 0.53 eV, as in HSE06. The band gap in HSE06 is 0.50 eV, and without phonons nothing is absorbed between the two.", "The transition across r²SCAN+rVV10's least direct gap, at the zone-boundary point k = (0, 1, 0.5), is allowed: its Kane energy 2|p|²/m is 1.60 eV, as a mean over polarisations (0.00 along a, 0.00 along b and 4.8 along c). Another strong transition lies only 0.09 eV higher, and isn't counted.", "The polarisations' onsets lie close together: their spread, from where one reaches 1 per μm to where all do, is 0.07 eV.", "Up to 8 eV, the mean ε₂, smoothed by 0.1 eV, has a peak of 32 at 2.0 eV.", "Light of 589 nm lies above the direct gap, so the index there is the real part of a complex one, which we haven't tested and which can change fast with the wavelength. The mean index doesn't rise from 656 nm to 486, where it is 5.67 and 3.77, so it has no Abbe number.", "Sunlight (AM1.5G) offers 66.7 mA/cm² above the band gap of 0.50 eV, of which a film 500 nm thick on a mirror, with no reflection at its front, absorbs 60.7. With only the radiative loss of a perfect absorber with that gap, a film's efficiency would be 13.3%.", "Spin–orbit coupling, which is left out, narrows the least direct gap by 0.24 eV, and may move the onsets by as much. A solar cell's efficiency could be far from this one.", "Spin–orbit coupling may invert these bands, which would make this spectrum's edge false.", "The onsets share the error of HSE06's gap. In our tests on 27 semiconductors to which it gave under 1 eV, HSE06 missed the measured gap by 0.2 eV on average.", "The remaining notes are on the crystal's structure and ground state.", "In r²SCAN+rVV10, a gap as narrow as this crystal's is often half the real one, or less."]}, "run_times": {"this_property": ["HSE06 single point with band energies (8 atoms, 54 k-points, bands at 3 k-points): 19 s on 16 vCPUs (AMD EPYC).", "r²SCAN+rVV10 single point with independent-particle optics (8 atoms, 120 k-points, 60-point k-mesh for the optics, 110 bands, k·p interpolation between the k-points): 62 s on 4 vCPUs (AMD EPYC).", "r²SCAN+rVV10 single point with independent-particle optics (8 atoms, 120 k-points, 1 k-point for the optics, 17 empty bands): 23 s on 4 vCPUs (AMD EPYC).", "Together these used 11 vCPU-minutes."]}}